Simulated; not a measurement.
{"formula": "YbPdZn", "space_group": "Pnma", "property": "orbital make-up of the electronic states", "method": {"name": "r²SCAN, with Löwdin's projections of the states", "program": "our DFT code", "known_error": "In our tests on 61 crystals, our DFT code and VASP agreed within 0.05 eV on a centre and 1 point on a share nine times in ten, but another choice of orbitals often changes a share by 10 to 60% of itself, and typically moves a centre by 0.1 eV, or by 0.3 for an early metal's d and 0.7 for a metal's p."}, "notes": ["Our DFT code projects the states on free atoms' orbitals, made orthogonal by Löwdin's method, and our own script averages over energy, so counts and shares are approximate.", "A shell's centre is the mean energy of the middle 80% of its filled states, over all its element's atoms, and its marks are the means around their 10% and 90% points. Its count includes its share of the bonds, so a formally empty shell has one too.", "In our tests against measurement (in arXiv:1505.05245 and arXiv:2007.11150), r²SCAN put the d states of Zn and Cd 1.6 to 3.2 eV too high.", "Energies are from the Fermi level, and states are counted down to −12 eV, or −17 for Yb 5d and Zn 3d. A shell may have gaps between its marks, so its centre is a mean and needn't be a level. Weight in a distant band can pull a mark far out, and the centre too.", "Densities of states are of both spins, and are converged to about 5%, except beside narrow peaks and in dips. Those at the Fermi level are averaged over about 0.1 eV, so beside a steep edge they take in its tail.", "The rest of the states lies in shells that aren't named, such as most elements' outer s, or in no orbital, as between the atoms. Most metals' empty p shells aren't projected on, so their neighbours' counts and shares take in part of that weight.", "The d shell of Yb is wide enough to take in part of the neighbours' states, so its weight in the filled states and at the Fermi level can be too high.", "These states are calculated without spin–orbit coupling, which would split Yb 4f.", "The remaining notes are on the crystal's structure and ground state.", "r²SCAN binds trivalent Yb too weakly, by about 0.6 eV for each Yb atom beyond its usual error, and divalent YbCl₂ by 0.4, in our tests against measurement. It also puts Yb's filled 4f levels too high, which narrows the gap of a compound of divalent Yb or closes it."], "caution": "The crystal's structure or ground state is in some doubt; see the notes after the results.", "values": {"filled_shells": {"Yb 5d": {"electrons_per_atom": 2.0, "centre_eV": -2.87, "lower_mark_eV": -6.0, "upper_mark_eV": -0.5}, "Yb 4f": {"electrons_per_atom": 13.7, "centre_eV": -0.33, "lower_mark_eV": -0.4, "upper_mark_eV": -0.3}, "Pd 4d": {"electrons_per_atom": 9.4, "centre_eV": -3.35, "lower_mark_eV": -4.4, "upper_mark_eV": -2.5}, "Zn 3d": {"electrons_per_atom": 10.0, "centre_eV": -7.39, "lower_mark_eV": -7.5, "upper_mark_eV": -7.2}}, "states_at_the_fermi_level_per_eV_per_atom": 0.67, "mean_states_per_eV_per_atom_in_ranges_from_the_fermi_level": {"−1.5 to 0 eV": 3.36, "−0.3 to 0 eV": 4.82, "0 to 0.3 eV": 0.57, "0 to 1.5 eV": 0.56}, "shares_at_the_fermi_level_percent": {"Yb 4f": 44, "Yb 5d": 25, "Pd 4d": 7, "the rest": 24}, "states_at_the_fermi_level_per_eV_per_atom_of_its_element": {"Yb 5d": 0.5, "Yb 4f": 0.89, "Pd 4d": 0.13, "Zn 3d": 0.006}}, "structure": {"cell": {"a": 6.944, "b": 4.255, "c": 7.818}, "sites": [["Yb", "4c", 0.0206, 0.25, 0.1907], ["Pd", "4c", 0.2774, 0.25, 0.8894], ["Zn", "4c", 0.1586, 0.25, 0.5715]], "relaxed_in": "r²SCAN", "starting_structure": "a calculated one from the Materials Project"}, "ground_state": {"method": "r²SCAN", "program": "our DFT code", "energy_above_hull_meV_per_atom": 0, "magnetic_order": "none"}, "notes_on_the_results": {"notes": ["Within 1.5 eV of the Fermi level the density of states, per eV and atom and averaged over about 0.1 eV, is highest (19.95) at −0.30 eV. It stays above half of that from −0.42 to −0.23 eV. Within 1.5 eV of the Fermi level it is lowest (0.34) at the lower end of that range.", "The remaining notes are on the crystal's structure and ground state.", "Learned potentials relaxed some other structures of this formula and put them higher, and DFT didn't calculate them, so one may still be lower.", "Spin–orbit coupling takes the ground state's density of states at the Fermi level from 0.67 to 1.49 per eV per atom. So large a change may come from a sharp peak, and is then unreliable."]}, "run_times": {"this_property": ["Our DFT code, r²SCAN single point with density of states (12 atoms, 200 k-points, 1,440-point k-mesh for the density of states): 54 s on 16 vCPUs (AMD EPYC)."]}}